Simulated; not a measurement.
{"formula": "SrCaPdO3", "space_group": "C2/m", "property": "electric field gradients and quadrupole couplings", "method": {"name": "r²SCAN", "program": "dft", "known_error": "In our tests on 74 crystals, 83 quadrupole couplings of various elements lay typically 10% from the measured ones, and within 25% four times in five, though small ones can be far off."}, "notes": ["The gradients are for atoms at rest. Vzz is the tensor's principal value of largest size. A coupling is the size of eQVzz/h, for the isotope's tabulated quadrupole moment Q (Stone, IAEA, INDC(NDS)-0833, 2021). A site's number counts its element's sites in the structure's order."], "caution": "The crystal's structure or ground state is in some doubt; see the notes after the results.", "values": {"sites": {"Sr": {"Vzz_1e21_V_per_m2": 0.63, "asymmetry": 0.22, "isotope": "87Sr", "quadrupole_coupling_size_MHz": 4.63, "highest_NQR_line_MHz": 0.769}, "Ca": {"Vzz_1e21_V_per_m2": -2.38, "asymmetry": 0.14, "isotope": "43Ca", "quadrupole_coupling_size_MHz": 2.34, "highest_NQR_line_MHz": 0.501}, "Pd": {"Vzz_1e21_V_per_m2": null}, "O1": {"Vzz_1e21_V_per_m2": 14.3, "asymmetry": 0.26, "Vzz_axis": "along b (towards a neighbouring Pd)", "isotope": "17O", "quadrupole_coupling_size_MHz": 8.83, "highest_NQR_line_MHz": 2.61}, "O2": {"Vzz_1e21_V_per_m2": 8.75, "asymmetry": 0.01, "Vzz_axis": "towards a neighbouring Pd", "isotope": "17O", "quadrupole_coupling_size_MHz": 5.42, "highest_NQR_line_MHz": 1.62}, "O3": {"Vzz_1e21_V_per_m2": 8.58, "asymmetry": 0.01, "Vzz_axis": "towards a neighbouring Pd", "isotope": "17O", "quadrupole_coupling_size_MHz": 5.31, "highest_NQR_line_MHz": 1.59}}}, "structure": {"cell": {"a": 12.986, "b": 3.939, "c": 6.856, "beta": 105.29}, "sites": [["Sr", "4i", 0.1477, 0, 0.0756], ["Ca", "4i", 0.1486, 0, 0.5724], ["Pd", "4i", 0.4981, 0, 0.7473], ["O", "4i", 0.0001, 0, 0.2794], ["O", "4i", 0.3344, 0, 0.6604], ["O", "4i", 0.3396, 0, 0.1766]], "relaxed_in": "r²SCAN", "starting_structure": "a calculated one from the Alexandria database"}, "ground_state": {"method": "r²SCAN", "program": "dft", "energy_above_hull_meV_per_atom": 33, "magnetic_order": "none"}, "notes_on_the_results": {"notes": ["In 10²¹ V/m², Vzz comes out as −7.44 (asymmetry 0.31) at Pd. That isn't given as a value, since it's what is left of large parts that cancel, on which our codes have disagreed.", "By Löwdin's projections, O1's p orbital along the axis of Vzz holds 1.45 electrons, and the two across it 1.78 each on average; O2's p orbital along the axis of Vzz holds 1.52 electrons, and the two across it 1.74 each on average; O3's p orbital along the axis of Vzz holds 1.52 electrons, and the two across it 1.74 each on average. These counts move charge from anions to cations, so they compare only between sites with like neighbours, and to about 0.03 electron. In our tests such counts followed large changes of a gradient, but not always those of about 10%.", "The remaining notes are on the crystal's structure and ground state.", "In our tests on compounds of Rh, Ir, Pd, Pt or Au with oxygen or a halogen, so narrow a gap in r²SCAN was typically 45 to 65% narrower than HSE06's, which may itself be too wide."]}, "run_times": {"this_property": ["r²SCAN single point with electric field gradients (12 atoms, 240 k-points): 19 s on 4 vCPUs (AMD EPYC).", "r²SCAN single point (12 atoms, 240 k-points): 25 s on 4 vCPUs (AMD EPYC).", "Together these used 2.9 vCPU-minutes."]}}